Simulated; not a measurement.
{"formula": "Pb9TiO11", "space_group": "P4", "property": "piezoelectric response", "method": {"name": "r²SCAN+rVV10, from the Berry phases and stresses of strained cells, the Born charges and the vibrations at Γ, at 0 K, with the response to a field in r²SCAN", "program": "dft", "known_error": "In our tests of r²SCAN on three crystals like wurtzite, d₃₃ was 2 to 20% from the measured one, and a soft crystal's coefficients, or those whose electrons' and atoms' parts largely cancel, can be much further off."}, "notes": ["The coefficients are the independent ones of one domain, in Voigt's notation, with x along a and y in the plane of a and b. e is for a held strain, and d for a free crystal. Both change sign in the inverted crystal.", "The values leave out spin–orbit coupling.", "The remaining notes are on the crystal's structure and ground state.", "The gap in r²SCAN+rVV10 is typically 20 to 30% too narrow, by our tests.", "With spin–orbit coupling a gap in r²SCAN+rVV10 is usually too narrow, so it needn't be nearer the real one than the gap without."], "caution": "Some of these results are doubtful; see the notes after them.", "values": {"largest_longitudinal_e_C_per_m2": 0.09, "largest_longitudinal_d_pC_per_N": null, "largest_shear_d_pC_per_N": 2.9, "size_of_hydrostatic_d_pC_per_N": null, "largest_longitudinal_g_mV_m_per_N": null, "largest_thickness_coupling_k2_percent": 0.2, "largest_shear_thickness_coupling_k2_percent": 0.1, "largest_clamped_film_e31f_C_per_m2": 0.02, "largest_harvesting_figure_GPa": 0.01, "e_C_per_m2": {"e14": 0.02, "e15": -0.07, "e31": -0.06, "e33": -0.06}, "d_pC_per_N": null, "elastic_constants_GPa": {"C11": 134, "C12": 39.0, "C13": 24.7, "C33": 17.7, "C44": 25.6, "C66": 27.1, "C16": -31.2}}, "structure": {"cell": {"a": 8.959, "c": 4.741}, "sites": [["Pb", "1a", 0, 0, 0], ["Pb", "4d", 0.1017, 0.3027, 0.5137], ["Pb", "4d", 0.1969, 0.6032, 0.0178], ["Ti", "1b", 0.5, 0.5, 0.7783], ["O", "1b", 0.5, 0.5, 0.1445], ["O", "2c", 0, 0.5, 0.7655], ["O", "4d", 0.1035, 0.8015, 0.756], ["O", "4d", 0.3024, 0.4041, 0.7497]], "relaxed_in": "r²SCAN+rVV10", "starting_structure": "a calculated one from the Alexandria database"}, "ground_state": {"method": "r²SCAN+rVV10", "program": "dft", "energy_above_hull_meV_per_atom": 64, "magnetic_order": "none"}, "notes_on_the_results": {"notes": ["Strain coefficients, for a free crystal, as calculated but too unsure to count: d₁₄ = 0.7, d₁₅ = −2.8, d₃₁ = 0.2 and d₃₃ = −3.6 pC/N.", "The longitudinal e is largest in size along any direction 47° from c, at −0.09 C/m². Of that, +0.07 comes from the electrons with the atoms held, and −0.16 from the atoms' shifts, to which the vibration at 208 cm⁻¹ (90% O, by kinetic energy) gives −0.12.", "A plate's most nearly longitudinal thickness vibration has a coupling k² of up to 0.2%, with the plate's normal along c. Along it, the static permittivity with the cell held is 8.9, and the stiffness against stretching is 18 GPa. A shear thickness vibration's k² is up to 0.1%, with the normal along (x, y, z) = (−0.09, 0.21, 0.97). Its motion is along (x, y, z) = (0.22, −0.48, 0.85), with an e of 0.03 C/m² in size and a stiffness at zero field of 11.2 GPa. The static permittivity along that normal is 9.9.", "In a film that its substrate holds in the plane, the transverse coefficient e₃₁,f, which is the charge on its faces for a stretch in the plane, is up to 0.02 C/m² in size, with the film's normal along (x, y, z) = (0.50, 0.79, 0.36). The harvesting figure e₃₁,f²/ε is under 0.1 GPa.", "The strain coefficients d are too unsure to count one by one, since together they would change by more than a quarter with C₁₁, C₂₂, … C₆₆ each 1 GPa stiffer and the vibrations stiffer by their likely error. Most of that change comes from the vibrations, the lowest of which is at 39 cm⁻¹. So stiffened, the largest longitudinal d would be 2.4 pC/N and a plate's largest voltage coefficient g would be 30.3 mV m/N. The largest shear coefficient is less sensitive, and is 2.9 pC/N in size, with the field along any direction 63° from c. The hydrostatic coefficient is too unsure to count as a result, since a small error in the forces would change it by more than a quarter. For a field along the polar axis, in whichever sense gives the larger result, the least of the three principal strain coefficients is −0.2 pC/N. That is no further from zero than its error of 0.8 pC/N, so its sign isn't settled.", "No total e here reaches 0.1 C/m², and two programs' values can differ by 0.02 C/m², so e and the figures that follow from it are rough.", "Those oversensitive figures came out as follows: the largest longitudinal d 3.6 pC/N, a plate's largest g 46.1 mV m/N and the hydrostatic coefficient 3.3 pC/N."]}, "run_times": {"this_property": ["r²SCAN+rVV10 finite-difference Γ-point phonons with their ground state (21 atoms, 54 k-points): 5.2 min on 16 vCPUs (AMD EPYC).", "r²SCAN DFPT permittivity and Born charges with their ground state (21 atoms, 54 k-points, further k-points of its own for the field's response): 18 s on 16 vCPUs (AMD EPYC).", "r²SCAN+rVV10 single point with Berry-phase polarisation (21 atoms, 54 k-points): 28 s on 4 vCPUs (AMD EPYC).", "r²SCAN+rVV10 single point with Berry-phase polarisation, 4 runs (21 atoms, 54 k-points): 13 to 24 s each on 16 vCPUs (AMD EPYC), summing to 66 s.", "Together these used 1.8 vCPU-hours."]}}